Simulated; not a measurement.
{"formula": "SrCu2GeP", "space_group": "I4mm", "property": "plasma frequency and Fermi velocity", "method": {"name": "r²SCAN", "program": "The DFT code and BoltzTraP2 26.3.1", "known_error": "In our tests on 28 metals, its plasma frequencies missed the measured ones by 13% in the median and were mostly too high, most of all in the magnets Fe and FeSn, at 1.7 and 2.6 times the measured."}, "notes": ["BoltzTraP2 interpolated the bands from 210 irreducible k-points. The sums over the Fermi surface are at 300 K, without spin–orbit coupling. The plasma frequency is Drude's, unscreened. All electrons are taken to have one mean free path λ, which isn't calculated. Correlations that make electrons heavier are left out."], "structure": {"cell": {"a": 4.159, "c": 10.081}, "sites": [["Sr", "2a", 0, 0, 0], ["Cu", "4b", 0, 0.5, 0.2452], ["Ge", "2a", 0, 0, 0.3747], ["P", "2a", 0, 0, 0.6201]], "relaxed_in": "r²SCAN", "starting_structure": "a calculated one from the Open Quantum Materials Database"}, "values": {"plasma_frequency_eV": 4.52, "rms_fermi_velocity_1e5_m_per_s": 7.66, "resistivity_times_mean_free_path_1e-16_ohm_m2": 18.8, "lowest_plasma_frequency_eV": 3.91, "highest_plasma_frequency_eV": 4.8, "resistivity_times_mean_free_path_along_best_axis_1e-16_ohm_m2": 17.3, "resistivity_times_mean_free_path_along_worst_axis_1e-16_ohm_m2": 23.0}, "ground_state": {"method": "r²SCAN", "program": "dft", "energy_above_hull_meV_per_atom": 35, "magnetic_order": "none"}, "notes_on_the_results": {"notes": ["The plasma frequency is 4.80 eV in the ab plane and 3.91 along c, with a root mean square of 4.52. On their own k-mesh, these sums have 0.23 states per eV and atom at the Fermi level.", "The resistivity times λ is 17.3 × 10⁻¹⁶ Ω m² in the ab plane and 23.0 along c, with a harmonic mean of 18.8."]}, "run_times": {"this_property": ["r²SCAN single point with band energies, 3 runs (5 atoms, 512 k-points): from 15 s (bands at 89 k-points) to 24 s (bands at 320 k-points) on 4 vCPUs (AMD EPYC), summing to 61 s.", "BoltzTraP2, band interpolation and Boltzmann transport, 2 runs (5 atoms): 7 s (2 bands, 89 irreducible k-points) and 9 s (3 bands, 210 irreducible k-points) on 4 vCPUs (Intel Xeon).", "Together these used 5.1 vCPU-minutes."]}}